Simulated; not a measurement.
{"formula": "Cs3PdO2", "space_group": "Pnnm", "property": "magnetic ground state among collinear orders", "method": {"name": "r²SCAN+rVV10", "program": "dft", "known_error": "On insulators without a U in our tests, it told rightly whether a magnet has a net moment or is an antiferromagnet in 124 of 135, missed measured ordered moments by 0.4 μB on average, and gave an order to 9 of 22 that really have none. Its competing phases and elements may have used any of our builds. Put on one zero, their energies agreed within 0.13 meV per atom in nine of ten, but about one magnetic run in fifty ended in another state."}, "notes": ["The moments are spins alone, and a site's is that within a sphere whose radius is about 0.4 of its atom's shortest bond.", "Without a U, the gap in r²SCAN+rVV10 of a compound with moments on an open d shell can be several times too narrow."], "caution": "Some of these results are doubtful; see the notes after them.", "values": {"magnetic_order": "antiferromagnetic", "kind_of_order_is_decided_in_this_method": true, "net_moment_μB_per_formula_unit": 0.0, "site_moments_μB": {"Pd": [0.45, -0.45], "O": [0.22, -0.22]}, "list_of_orders": [{"order": "the ground state's order (spins opposed in all of the Pd–Pd pairs at 4.67 Å, all at 6.24 Å and half at 6.99 Å)", "energy_meV_per_magnetic_atom": -2.1}, {"order": "spins opposed in all of the Pd–Pd pairs at 4.67 Å, none at 6.24 Å and half at 6.99 Å", "energy_meV_per_magnetic_atom": -1.4}, {"order": "parallel spins", "energy_meV_per_magnetic_atom": 0}, {"order": "spins opposed in none of the Pd–Pd pairs at 4.67 Å, none at 6.24 Å and half at 6.99 Å", "energy_meV_per_magnetic_atom": 0.3}]}, "structure": {"cell": {"a": 6.244, "b": 11.593, "c": 4.674}, "sites": [["Cs", "2a", 0, 0, 0], ["Cs", "4g", 0.412, 0.2308, 0], ["Pd", "2c", 0, 0.5, 0], ["O", "4g", 0.2355, 0.6095, 0]], "relaxed_in": "r²SCAN+rVV10", "starting_structure": "a calculated one from the Alexandria database"}, "ground_state": {"method": "r²SCAN+rVV10", "program": "dft", "energy_above_hull_meV_per_atom": 36}, "notes_on_the_results": {"notes": ["By their coarse meshes of k-points, the list's energies can be several meV off.", "Spins are opposed in all of the Pd–Pd pairs at 4.67 Å and in all at 6.24 Å. The spins form alternating (101) layers, 3.7 Å apart.", "This is the lowest state found from seven collinear starts. The list's distances and energies, per Pd, are from rougher runs with fewer k-points, on the structure relaxed from parallel spins. With the full k-points, and relaxed only where that promised a gain, this state lies 2.1 meV per Pd below parallel spins. Relaxing this order promised next to no gain, so its structure is the one to which the parallel start relaxed. The list leaves out further states, from +0.5 up."]}}